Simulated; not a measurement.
{"material": "amorphous Mg₀.₈B₀.₂O₀.₈N₀.₂ on Ge", "family": "amorphous insulators on silicon, germanium and other cubic channels", "design": {"channel": "Ge", "host": "Mg", "guest": "B", "share": 0.2, "nitrogen": 0.2}, "what": "one periodic stack of amorphous Mg₀.₈B₀.₂O₀.₈N₀.₂ and Ge(001), with two interfaces", "formula": "Mg68B17Ge88N21O78", "method": "A stack is periodic, with two abrupt interfaces on Ge(001), and has no native oxide, interlayer, hydrogen or fixed charge. The insulator has just enough extra anions to take the electrons of the faces' cut bonds. The insulator was melted and quenched between the faces by the learned potential PET-MAD, with every mass set to 25 u, under restraints that keep the channel whole, its back bonds free of anions, the anions apart and the film unpolarised. Then r²SCAN relaxed it for up to about eight steps at one k-point, with the channel's inner planes held, and lined up the two sides by the potentials at their atoms. The insulator's edges are medians over 6 cells of the glass alone, which PET-MAD quenched and r²SCAN relaxed. They are from PBE0 with 1/ε∞ of exact exchange, in one snapshot of PET-MAD's zero-point and 300 K vibrations. The channel's edges are HSE06's at r²SCAN's lattice, with the valence edge raised as spin–orbit coupling raises r²SCAN's. The code is our DFT code, but for the channel's lattice and spin–orbit shift and the glass's ε∞, which are VASP's.", "check_against_measurements": {"summary": "This method failed its check, against internal photoemission from one group on 12 channels and photoemission from seven groups on silicon. Between channels, a change in the insulator's conduction edge over the channel's valence edge was 0.68 eV off (root mean square), where 0.5 was allowed and predicting no change gives 0.70. A change of insulator was 0.69 eV off for electrons, against 0.64, and 0.87 for holes, against 0.92. Without silica, both were about twice as far off as predicting no change. Against internal photoemission, the conduction edges of insulators other than silica lay 0.5 eV too low on silicon, on average, and 0.5 eV too high on germanium. Barriers for holes were 0.7 eV too high on average, and Al₂O₃'s and HfO₂'s on silicon 0.9 to 2.3 eV too high. Nine of the alloy channels weren't compared, SiGe among them. The channel's gap, which the barrier for electrons subtracts, is unchecked, as are the density, the permittivity and the bonds.", "properties": {}}, "caveats": ["The potential feels no long-range field, and it sets where the ions near the interface end up, and so the interface's dipole. Melting eight pairs again in r²SCAN moved their mean barriers by up to 0.7 eV, and the standard errors leave that out.", "A stack has a gap if r²SCAN gives it over 0.3 eV at its one k-point. The others are averaged in, and the mean is unsound if they are the majority.", "By our own rule, a cell is partly crystallised if its cations' strongest Bragg peak is over half a perfect crystal's. Glassy ones have 0.15 to 0.4 of it, and some lie between.", "The hybrid's gaps of these glasses can miss those of real films by about 2 eV either way. Silica's is 9.9 eV against a measured 8.9 (Afanas'ev and Stesmans, 2000)."], "this_stack": {"electron_barrier_ev": null, "hole_barrier_ev": null, "r2scan_gap_at_one_k_point_ev": 0.084}, "mean_of_all_stacks": {"electron_barrier_ev": null, "hole_barrier_ev": null, "percent_with_a_gap": 40.0}, "partly_crystallised": false, "strongest_bragg_peak_of_the_cations": 0.158, "mean_atom_of_the_channel_faces": {"bonds_to_insulator_anions": 2.0, "bonds_to_insulator_cations": 0.375, "bonds_along_the_face": 0.0, "share_with_under_four_bonds": 0.062}, "largest_force_left_ev_angstrom": 0.347, "quench_ps": 14.4, "structure_from_learned_potential": {"lattice_angstrom": [[11.361, 0.0, 0.0], [0.0, 11.361, 0.0], [0.0, 0.0, 33.834]], "sites_fractional": [["Ge", 0.04, 0.0118, 0.4234], ["Ge", 0.2425, 0.229, 0.4144], ["Ge", 0.9941, 0.4678, 0.4234], ["Ge", 0.2896, 0.7753, 0.4165], ["Ge", 0.5148, 0.9764, 0.4141], ["Ge", 0.7846, 0.2627, 0.4218], ["Ge", 0.5124, 0.5161, 0.4341], ["Ge", 0.7293, 0.7162, 0.4134], ["Ge", 0.1277, 0.3714, 0.3758], ["Ge", 0.3911, 0.122, 0.3764], ["Ge", 0.1377, 0.8768, 0.3773], ["Ge", 0.3924, 0.6161, 0.3796], ["Ge", 0.6297, 0.3833, 0.3845], ["Ge", 0.8884, 0.1183, 0.3805], ["Ge", 0.6359, 0.8607, 0.3701], ["Ge", 0.8823, 0.6065, 0.3788], ["Ge", 0.9998, 0.2474, 0.3356], ["Ge", 0.2564, 0.0031, 0.3351], ["Ge", 0.0017, 0.7492, 0.3385], ["Ge", 0.2535, 0.5041, 0.3371], ["Ge", 0.5103, 0.2583, 0.338], ["Ge", 0.758, 0.0036, 0.3362], ["Ge", 0.4965, 0.7455, 0.3335], ["Ge", 0.7496, 0.4956, 0.3363], ["Ge", 0.125, 0.125, 0.2938], ["Ge", 0.375, 0.375, 0.2938], ["Ge", 0.125, 0.625, 0.2938], ["Ge", 0.375, 0.875, 0.2938], ["Ge", 0.625, 0.125, 0.2938], ["Ge", 0.875, 0.375, 0.2938], ["Ge", 0.625, 0.625, 0.2938], ["Ge", 0.875, 0.875, 0.2938], ["Ge", 0.0, 0.0, 0.2518], ["Ge", 0.25, 0.25, 0.2518], ["Ge", 0.0, 0.5, 0.2518], ["Ge", 0.25, 0.75, 0.2518], ["Ge", 0.5, 0.0, 0.2518], ["Ge", 0.75, 0.25, 0.2518], ["Ge", 0.5, 0.5, 0.2518], ["Ge", 0.75, 0.75, 0.2518], ["Ge", 0.125, 0.375, 0.2099], ["Ge", 0.375, 0.125, 0.2099], ["Ge", 0.125, 0.875, 0.2099], ["Ge", 0.375, 0.625, 0.2099], ["Ge", 0.625, 0.375, 0.2099], ["Ge", 0.875, 0.125, 0.2099], ["Ge", 0.625, 0.875, 0.2099], ["Ge", 0.875, 0.625, 0.2099], ["Ge", 0.0, 0.25, 0.1679], ["Ge", 0.25, 0.0, 0.1679], ["Ge", 0.0, 0.75, 0.1679], ["Ge", 0.25, 0.5, 0.1679], ["Ge", 0.5, 0.25, 0.1679], ["Ge", 0.75, 0.0, 0.1679], ["Ge", 0.5, 0.75, 0.1679], ["Ge", 0.75, 0.5, 0.1679], ["Ge", 0.125, 0.125, 0.1259], ["Ge", 0.375, 0.375, 0.1259], ["Ge", 0.125, 0.625, 0.1259], ["Ge", 0.375, 0.875, 0.1259], ["Ge", 0.625, 0.125, 0.1259], ["Ge", 0.875, 0.375, 0.1259], ["Ge", 0.625, 0.625, 0.1259], ["Ge", 0.875, 0.875, 0.1259], ["Ge", 0.996, 0.0072, 0.085], ["Ge", 0.2464, 0.2536, 0.085], ["Ge", 0.0016, 0.4988, 0.0806], ["Ge", 0.248, 0.7506, 0.0831], ["Ge", 0.4971, 0.0036, 0.0827], ["Ge", 0.7458, 0.2555, 0.0816], ["Ge", 0.5014, 0.4984, 0.0811], ["Ge", 0.7511, 0.748, 0.0841], ["Ge", 0.134, 0.3742, 0.0387], ["Ge", 0.3661, 0.1321, 0.0425], ["Ge", 0.1269, 0.8889, 0.0449], ["Ge", 0.3658, 0.6218, 0.0396], ["Ge", 0.6312, 0.3814, 0.0349], ["Ge", 0.8831, 0.1383, 0.0414], ["Ge", 0.6291, 0.8781, 0.0433], ["Ge", 0.8703, 0.6239, 0.039], ["Ge", 0.0294, 0.2357, 0.9948], ["Ge", 0.2221, 0.0291, 0.9996], ["Ge", 0.9814, 0.7837, 0.0068], ["Ge", 0.2745, 0.4755, 0.9923], ["Ge", 0.4686, 0.269, 0.9978], ["Ge", 0.7679, 0.9983, 0.0027], ["Ge", 0.5088, 0.743, 0.0029], ["Ge", 0.7353, 0.5367, 0.9841], ["Mg", 0.529, 0.1321, 0.6998], ["O", 0.6353, 0.0489, 0.8248], ["N", 0.1504, 0.1401, 0.8285], ["O", 0.4809, 0.2772, 0.6719], ["O", 0.1895, 0.5401, 0.9539], ["Mg", 0.7451, 0.1804, 0.8326], ["N", 0.9029, 0.3567, 0.4465], ["Mg", 0.9854, 0.6514, 0.585], ["N", 0.5696, 0.4828, 0.7364], ["B", 0.6899, 0.9419, 0.699], ["Mg", 0.9626, 0.5971, 0.855], ["Mg", 0.4317, 0.9571, 0.4906], ["O", 0.8198, 0.6859, 0.6051], ["B", 0.6841, 0.7953, 0.7264], ["O", 0.1034, 0.7026, 0.6264], ["O", 0.2351, 0.7441, 0.5519], ["B", 0.46, 0.2388, 0.765], ["O", 0.8003, 0.559, 0.5007], ["N", 0.3886, 0.3838, 0.9656], ["Mg", 0.0598, 0.4468, 0.9226], ["N", 0.968, 0.7632, 0.5346], ["O", 0.2715, 0.5156, 0.7528], ["Mg", 0.2321, 0.1609, 0.499], ["Mg", 0.3802, 0.081, 0.6222], ["Mg", 0.4268, 0.4807, 0.7757], ["Mg", 0.6299, 0.7357, 0.9293], ["Mg", 0.2961, 0.4003, 0.4986], ["Mg", 0.8298, 0.8329, 0.5682], ["B", 0.4597, 0.6616, 0.6282], ["B", 0.2973, 0.0207, 0.5448], ["O", 0.4474, 0.3143, 0.7966], ["B", 0.8141, 0.8226, 0.8661], ["O", 0.7822, 0.6419, 0.9438], ["O", 0.5012, 0.8192, 0.9569], ["O", 0.1968, 0.4054, 0.8772], ["Mg", 0.5022, 0.8965, 0.6571], ["O", 0.0527, 0.6549, 0.8049], ["O", 0.2058, 0.2978, 0.5347], ["O", 0.7036, 0.4259, 0.943], ["B", 0.1548, 0.6363, 0.4618], ["Mg", 0.1723, 0.3635, 0.6431], ["N", 0.1225, 0.1258, 0.9723], ["Mg", 0.5303, 0.4824, 0.9405], ["O", 0.2946, 0.5962, 0.8604], ["O", 0.7751, 0.8015, 0.4524], ["Mg", 0.5107, 0.4792, 0.5625], ["Mg", 0.6545, 0.6749, 0.8133], ["O", 0.8105, 0.2946, 0.7234], ["Mg", 0.232, 0.8276, 0.6043], ["O", 0.7502, 0.2393, 0.6233], ["Mg", 0.9321, 0.2751, 0.7648], ["Mg", 0.2393, 0.9591, 0.6911], ["O", 0.3959, 0.0263, 0.6772], ["B", 0.2318, 0.8592, 0.7596], ["O", 0.5818, 0.99, 0.4618], ["Mg", 0.1105, 0.3093, 0.8377], ["Mg", 0.0073, 0.6209, 0.6699], ["Mg", 0.8866, 0.8518, 0.4914], ["N", 0.7448, 0.8567, 0.8988], ["O", 0.9637, 0.0559, 0.7046], ["O", 0.9824, 0.3709, 0.8078], ["O", 0.7052, 0.338, 0.8145], ["N", 0.9387, 0.7842, 0.8699], ["B", 0.2529, 0.1106, 0.8502], ["O", 0.2718, 0.1337, 0.8901], ["Mg", 0.2167, 0.5696, 0.5629], ["O", 0.7916, 0.5885, 0.8389], ["Mg", 0.1577, 0.6558, 0.757], ["O", 0.1538, 0.5759, 0.7002], ["Mg", 0.1567, 0.0336, 0.9203], ["O", 0.2674, 0.2152, 0.6276], ["Mg", 0.9365, 0.8896, 0.7262], ["Mg", 0.3171, 0.2284, 0.6885], ["N", 0.7484, 0.9048, 0.7369], ["O", 0.192, 0.0016, 0.5246], ["O", 0.572, 0.5962, 0.8988], ["O", 0.4794, 0.1643, 0.9574], ["O", 0.1468, 0.8333, 0.8851], ["O", 0.1474, 0.951, 0.6388], ["Mg", 0.8399, 0.423, 0.8314], ["Mg", 0.0512, 0.3483, 0.5535], ["O", 0.868, 0.8829, 0.9836], ["O", 0.0116, 0.9365, 0.4662], ["N", 0.0725, 0.5545, 0.4608], ["O", 0.7491, 0.9051, 0.522], ["O", 0.4252, 0.5847, 0.6586], ["Mg", 0.6172, 0.1562, 0.9202], ["Mg", 0.7135, 0.0655, 0.5029], ["Mg", 0.4946, 0.1254, 0.8505], ["O", 0.0492, 0.5205, 0.5533], ["O", 0.5264, 0.0234, 0.8961], ["O", 0.3894, 0.8905, 0.4349], ["B", 0.9764, 0.3704, 0.6297], ["O", 0.5871, 0.6121, 0.981], ["Mg", 0.6107, 0.9152, 0.8619], ["O", 0.7778, 0.1819, 0.8908], ["O", 0.8457, 0.9265, 0.6174], ["O", 0.3491, 0.0597, 0.8285], ["O", 0.028, 0.7442, 0.9588], ["O", 0.2579, 0.7886, 0.7925], ["Mg", 0.1167, 0.1227, 0.6323], ["O", 0.524, 0.5456, 0.8179], ["Mg", 0.8767, 0.7801, 0.9335], ["O", 0.7293, 0.0683, 0.9583], ["Mg", 0.4592, 0.6432, 0.8582], ["O", 0.2771, 0.9554, 0.9564], ["O", 0.1664, 0.8189, 0.7288], ["Mg", 0.7188, 0.0642, 0.6182], ["B", 0.0628, 0.1166, 0.7161], ["Mg", 0.793, 0.3565, 0.6676], ["Mg", 0.7739, 0.2804, 0.5655], ["N", 0.6957, 0.4515, 0.5583], ["Mg", 0.0102, 0.0669, 0.7996], ["O", 0.9772, 0.3229, 0.9542], ["Mg", 0.8355, 0.319, 0.9216], ["N", 0.0307, 0.2799, 0.6117], ["N", 0.9382, 0.4621, 0.6502], ["B", 0.8676, 0.2896, 0.4843], ["Mg", 0.9303, 0.7738, 0.8073], ["Mg", 0.1243, 0.8403, 0.5198], ["O", 0.9032, 0.4484, 0.8881], ["O", 0.5069, 0.7973, 0.8356], ["Mg", 0.5122, 0.4525, 0.6805], ["Mg", 0.6376, 0.8166, 0.49], ["N", 0.3683, 0.5228, 0.5294], ["O", 0.5378, 0.0102, 0.6052], ["Mg", 0.553, 0.3843, 0.838], ["Mg", 0.4431, 0.9806, 0.9429], ["Mg", 0.3623, 0.6938, 0.5162], ["N", 0.2351, 0.7223, 0.4648], ["N", 0.3858, 0.0894, 0.5252], ["O", 0.5134, 0.2765, 0.8821], ["O", 0.1597, 0.1253, 0.6921], ["Mg", 0.7857, 0.7895, 0.6502], ["B", 0.2072, 0.5247, 0.8742], ["O", 0.5681, 0.203, 0.7519], ["O", 0.9081, 0.3051, 0.5217], ["Mg", 0.7468, 0.5459, 0.8958], ["O", 0.9721, 0.9125, 0.7816], ["Mg", 0.5242, 0.1489, 0.5581], ["N", 0.6784, 0.0524, 0.6817], ["O", 0.8493, 0.129, 0.7883], ["O", 0.9315, 0.7729, 0.6834], ["N", 0.7794, 0.2044, 0.472], ["O", 0.2464, 0.4761, 0.6102], ["Mg", 0.16, 0.6987, 0.9293], ["Mg", 0.1767, 0.7216, 0.8399], ["Mg", 0.3126, 0.3278, 0.582], ["O", 0.5421, 0.6234, 0.6002], ["Mg", 0.7041, 0.5579, 0.6097], ["O", 0.0714, 0.1676, 0.7529], ["Mg", 0.246, 0.1231, 0.7766], ["O", 0.4834, 0.3055, 0.581], ["Mg", 0.3906, 0.8986, 0.8087], ["B", 0.0278, 0.8656, 0.8848], ["O", 0.6572, 0.4477, 0.6505], ["Mg", 0.5892, 0.3018, 0.6271], ["O", 0.2388, 0.3846, 0.6962], ["Mg", 0.7609, 0.9733, 0.7916], ["O", 0.3626, 0.2012, 0.7446], ["O", 0.4849, 0.8172, 0.5189], ["Mg", 0.6713, 0.3403, 0.7564], ["O", 0.1478, 0.122, 0.4397], ["Mg", 0.829, 0.0252, 0.9126], ["Mg", 0.4651, 0.8686, 0.5762], ["O", 0.7685, 0.8265, 0.8269], ["Mg", 0.3718, 0.2554, 0.9168], ["O", 0.6051, 0.6508, 0.4391], ["N", 0.6441, 0.8235, 0.6859], ["Mg", 0.2564, 0.6133, 0.6482], ["N", 0.3991, 0.7739, 0.6252], ["O", 0.107, 0.59, 0.8856], ["O", 0.3, 0.2841, 0.4579], ["O", 0.2891, 0.964, 0.7565], ["B", 0.7486, 0.5051, 0.5287], ["Mg", 0.8014, 0.1201, 0.7188], ["O", 0.3136, 0.9705, 0.5815], ["B", 0.6162, 0.5881, 0.741], ["Mg", 0.003, 0.8653, 0.6397], ["Mg", 0.9667, 0.5976, 0.5102], ["B", 0.223, 0.4853, 0.7169], ["N", 0.6643, 0.6923, 0.7503], ["O", 0.6897, 0.1383, 0.5528], ["O", 0.9974, 0.9733, 0.9008]]}, "structure_after_r2scan": {"lattice_angstrom": [[11.361, 0.0, 0.0], [0.0, 11.361, 0.0], [0.0, 0.0, 33.834]], "sites_fractional": [["Ge", 0.0374, 0.0107, 0.4245], ["Ge", 0.238, 0.2295, 0.4156], ["Ge", 0.9929, 0.4631, 0.4264], ["Ge", 0.2843, 0.7735, 0.417], ["Ge", 0.5087, 0.9748, 0.4153], ["Ge", 0.7812, 0.2619, 0.4247], ["Ge", 0.5133, 0.5129, 0.4378], ["Ge", 0.7245, 0.7168, 0.4156], ["Ge", 0.1237, 0.3701, 0.3768], ["Ge", 0.3883, 0.1229, 0.3782], ["Ge", 0.1336, 0.8762, 0.3766], ["Ge", 0.3911, 0.6108, 0.3804], ["Ge", 0.6286, 0.3791, 0.384], ["Ge", 0.8837, 0.1185, 0.3808], ["Ge", 0.6322, 0.8594, 0.3716], ["Ge", 0.8806, 0.6055, 0.382], ["Ge", 0.9972, 0.2464, 0.336], ["Ge", 0.2557, 0.0031, 0.3357], ["Ge", 0.9983, 0.7463, 0.3387], ["Ge", 0.2509, 0.5026, 0.3372], ["Ge", 0.5081, 0.2564, 0.3379], ["Ge", 0.7544, 0.0017, 0.3363], ["Ge", 0.4935, 0.7436, 0.3344], ["Ge", 0.7489, 0.4958, 0.3374], ["Ge", 0.125, 0.125, 0.2938], ["Ge", 0.375, 0.375, 0.2938], ["Ge", 0.125, 0.625, 0.2938], ["Ge", 0.375, 0.875, 0.2938], ["Ge", 0.625, 0.125, 0.2938], ["Ge", 0.875, 0.375, 0.2938], ["Ge", 0.625, 0.625, 0.2938], ["Ge", 0.875, 0.875, 0.2938], ["Ge", 0.0, 0.0, 0.2518], ["Ge", 0.25, 0.25, 0.2518], ["Ge", 0.0, 0.5, 0.2518], ["Ge", 0.25, 0.75, 0.2518], ["Ge", 0.5, 0.0, 0.2518], ["Ge", 0.75, 0.25, 0.2518], ["Ge", 0.5, 0.5, 0.2518], ["Ge", 0.75, 0.75, 0.2518], ["Ge", 0.125, 0.375, 0.2099], ["Ge", 0.375, 0.125, 0.2099], ["Ge", 0.125, 0.875, 0.2099], ["Ge", 0.375, 0.625, 0.2099], ["Ge", 0.625, 0.375, 0.2099], ["Ge", 0.875, 0.125, 0.2099], ["Ge", 0.625, 0.875, 0.2099], ["Ge", 0.875, 0.625, 0.2099], ["Ge", 0.0, 0.25, 0.1679], ["Ge", 0.25, 0.0, 0.1679], ["Ge", 0.0, 0.75, 0.1679], ["Ge", 0.25, 0.5, 0.1679], ["Ge", 0.5, 0.25, 0.1679], ["Ge", 0.75, 0.0, 0.1679], ["Ge", 0.5, 0.75, 0.1679], ["Ge", 0.75, 0.5, 0.1679], ["Ge", 0.125, 0.125, 0.1259], ["Ge", 0.375, 0.375, 0.1259], ["Ge", 0.125, 0.625, 0.1259], ["Ge", 0.375, 0.875, 0.1259], ["Ge", 0.625, 0.125, 0.1259], ["Ge", 0.875, 0.375, 0.1259], ["Ge", 0.625, 0.625, 0.1259], ["Ge", 0.875, 0.875, 0.1259], ["Ge", 0.9948, 0.0082, 0.0855], ["Ge", 0.2442, 0.2545, 0.0857], ["Ge", 0.9993, 0.5004, 0.0816], ["Ge", 0.2457, 0.7519, 0.0839], ["Ge", 0.4958, 0.0039, 0.084], ["Ge", 0.7446, 0.2563, 0.0823], ["Ge", 0.4994, 0.4998, 0.0815], ["Ge", 0.75, 0.7485, 0.0846], ["Ge", 0.1289, 0.3755, 0.0398], ["Ge", 0.3632, 0.1301, 0.0441], ["Ge", 0.1245, 0.8886, 0.0453], ["Ge", 0.3612, 0.6223, 0.0404], ["Ge", 0.6284, 0.3819, 0.0355], ["Ge", 0.88, 0.1384, 0.0418], ["Ge", 0.6253, 0.8771, 0.0445], ["Ge", 0.8688, 0.6243, 0.0393], ["Ge", 0.0249, 0.2384, 0.9961], ["Ge", 0.2176, 0.0309, 0.0013], ["Ge", 0.9779, 0.7838, 0.0078], ["Ge", 0.2676, 0.4776, 0.9937], ["Ge", 0.4629, 0.2708, 0.001], ["Ge", 0.7634, 0.9959, 0.0054], ["Ge", 0.5055, 0.7413, 0.0054], ["Ge", 0.7288, 0.5398, 0.9853], ["Mg", 0.5115, 0.1296, 0.702], ["O", 0.6149, 0.0561, 0.8277], ["N", 0.1357, 0.1397, 0.8314], ["O", 0.4662, 0.2775, 0.6747], ["O", 0.1844, 0.5414, 0.9549], ["Mg", 0.7305, 0.183, 0.8378], ["N", 0.8992, 0.353, 0.4495], ["Mg", 0.9667, 0.6518, 0.587], ["N", 0.5534, 0.4759, 0.7382], ["B", 0.669, 0.9338, 0.7017], ["Mg", 0.949, 0.6052, 0.8555], ["Mg", 0.4158, 0.9594, 0.4908], ["O", 0.8004, 0.6894, 0.6058], ["B", 0.6671, 0.7864, 0.7286], ["O", 0.0862, 0.7072, 0.6277], ["O", 0.222, 0.7483, 0.5525], ["B", 0.4366, 0.2399, 0.7676], ["O", 0.7929, 0.5507, 0.5034], ["N", 0.3826, 0.3844, 0.9691], ["Mg", 0.0489, 0.4495, 0.9223], ["N", 0.9552, 0.766, 0.536], ["O", 0.2553, 0.5163, 0.754], ["Mg", 0.2211, 0.1655, 0.5002], ["Mg", 0.3623, 0.0848, 0.6232], ["Mg", 0.4106, 0.4816, 0.7773], ["Mg", 0.6214, 0.7409, 0.9296], ["Mg", 0.2586, 0.4118, 0.4981], ["Mg", 0.8165, 0.835, 0.5691], ["B", 0.4407, 0.6633, 0.629], ["B", 0.2824, 0.0241, 0.5456], ["O", 0.4295, 0.3159, 0.7996], ["B", 0.8041, 0.8305, 0.8663], ["O", 0.7728, 0.6463, 0.9456], ["O", 0.4957, 0.8199, 0.96], ["O", 0.1775, 0.4122, 0.8754], ["Mg", 0.4933, 0.9033, 0.6579], ["O", 0.0398, 0.6588, 0.8061], ["O", 0.188, 0.3008, 0.5362], ["O", 0.6961, 0.4293, 0.9452], ["B", 0.1529, 0.6311, 0.4633], ["Mg", 0.1567, 0.3676, 0.6438], ["N", 0.1201, 0.1295, 0.9746], ["Mg", 0.5223, 0.4826, 0.9421], ["O", 0.2785, 0.6051, 0.863], ["O", 0.7632, 0.8032, 0.4553], ["Mg", 0.495, 0.4773, 0.5628], ["Mg", 0.6401, 0.6787, 0.8146], ["O", 0.7897, 0.2923, 0.7236], ["Mg", 0.2152, 0.8322, 0.6051], ["O", 0.7402, 0.2333, 0.6346], ["Mg", 0.904, 0.2556, 0.7672], ["Mg", 0.2259, 0.9592, 0.6914], ["O", 0.3795, 0.0292, 0.6778], ["B", 0.2325, 0.8585, 0.7593], ["O", 0.5696, 0.9914, 0.4638], ["Mg", 0.0921, 0.3113, 0.8361], ["Mg", 0.9913, 0.6298, 0.6724], ["Mg", 0.8756, 0.8584, 0.4927], ["N", 0.7358, 0.8607, 0.9001], ["O", 0.9416, 0.0681, 0.7011], ["O", 0.9618, 0.3655, 0.8063], ["O", 0.6902, 0.3377, 0.8163], ["N", 0.9295, 0.7928, 0.8699], ["B", 0.24, 0.1136, 0.8524], ["O", 0.2615, 0.1406, 0.8924], ["Mg", 0.2001, 0.5757, 0.5644], ["O", 0.7771, 0.5938, 0.841], ["Mg", 0.147, 0.6607, 0.7577], ["O", 0.1348, 0.5778, 0.702], ["Mg", 0.149, 0.0354, 0.9216], ["O", 0.2502, 0.2198, 0.6286], ["Mg", 0.9048, 0.9048, 0.726], ["Mg", 0.3001, 0.2313, 0.6903], ["N", 0.7239, 0.8989, 0.7402], ["O", 0.1783, 0.0054, 0.5247], ["O", 0.5593, 0.5999, 0.9014], ["O", 0.4734, 0.1656, 0.961], ["O", 0.1374, 0.8394, 0.8867], ["O", 0.1303, 0.9553, 0.6398], ["Mg", 0.8255, 0.4285, 0.8302], ["Mg", 0.0358, 0.3517, 0.556], ["O", 0.8628, 0.8812, 0.9865], ["O", 0.0053, 0.9351, 0.4671], ["N", 0.0783, 0.541, 0.4655], ["O", 0.7377, 0.9126, 0.5241], ["O", 0.4057, 0.59, 0.6604], ["Mg", 0.6081, 0.1577, 0.9231], ["Mg", 0.7023, 0.0735, 0.5072], ["Mg", 0.4776, 0.1289, 0.854], ["O", 0.0342, 0.5236, 0.5554], ["O", 0.5168, 0.0261, 0.8994], ["O", 0.3817, 0.8893, 0.4354], ["B", 0.9561, 0.379, 0.6321], ["O", 0.5795, 0.6095, 0.9844], ["Mg", 0.5992, 0.92, 0.8635], ["O", 0.7652, 0.1849, 0.8954], ["O", 0.8276, 0.9297, 0.6182], ["O", 0.3354, 0.0599, 0.8317], ["O", 0.0216, 0.7446, 0.9597], ["O", 0.251, 0.7885, 0.7932], ["Mg", 0.1005, 0.1272, 0.634], ["O", 0.5086, 0.5467, 0.8201], ["Mg", 0.8697, 0.7842, 0.9344], ["O", 0.721, 0.0656, 0.9616], ["Mg", 0.4452, 0.646, 0.8598], ["O", 0.271, 0.9566, 0.9583], ["O", 0.1789, 0.8148, 0.7268], ["Mg", 0.695, 0.0579, 0.6153], ["B", 0.0436, 0.1184, 0.7163], ["Mg", 0.7751, 0.3842, 0.6729], ["Mg", 0.7703, 0.2821, 0.5717], ["N", 0.6833, 0.448, 0.5612], ["Mg", 0.9986, 0.0585, 0.8026], ["O", 0.9705, 0.3255, 0.9557], ["Mg", 0.8271, 0.3231, 0.9231], ["N", 0.0094, 0.2863, 0.6146], ["N", 0.9202, 0.4734, 0.652], ["B", 0.8581, 0.2896, 0.4877], ["Mg", 0.9175, 0.7811, 0.8055], ["Mg", 0.1103, 0.8455, 0.5203], ["O", 0.8907, 0.4505, 0.8888], ["O", 0.4965, 0.8006, 0.8381], ["Mg", 0.4914, 0.4558, 0.6819], ["Mg", 0.6252, 0.827, 0.4915], ["N", 0.3501, 0.5229, 0.53], ["O", 0.5196, 0.0145, 0.6049], ["Mg", 0.5379, 0.3853, 0.8393], ["Mg", 0.4372, 0.9807, 0.9461], ["Mg", 0.3506, 0.696, 0.5175], ["N", 0.2277, 0.7219, 0.465], ["N", 0.3734, 0.091, 0.5264], ["O", 0.504, 0.2806, 0.8856], ["O", 0.1435, 0.1264, 0.6937], ["Mg", 0.768, 0.7922, 0.6512], ["B", 0.1896, 0.5315, 0.8745], ["O", 0.5427, 0.1974, 0.7548], ["O", 0.8952, 0.3034, 0.5255], ["Mg", 0.7353, 0.5479, 0.8972], ["O", 0.9764, 0.9094, 0.7776], ["Mg", 0.5093, 0.1537, 0.5596], ["N", 0.6517, 0.0388, 0.6813], ["O", 0.841, 0.1214, 0.7999], ["O", 0.9134, 0.7819, 0.6848], ["N", 0.7669, 0.2076, 0.475], ["O", 0.2318, 0.48, 0.611], ["Mg", 0.154, 0.7016, 0.9295], ["Mg", 0.1633, 0.7305, 0.8398], ["Mg", 0.2975, 0.3309, 0.5825], ["O", 0.5188, 0.6204, 0.6004], ["Mg", 0.6824, 0.5636, 0.6099], ["O", 0.0504, 0.1578, 0.7545], ["Mg", 0.2248, 0.1215, 0.7777], ["O", 0.4687, 0.3075, 0.5837], ["Mg", 0.3812, 0.9036, 0.81], ["B", 0.0179, 0.8708, 0.8865], ["O", 0.6368, 0.4538, 0.6512], ["Mg", 0.5751, 0.3025, 0.6304], ["O", 0.2226, 0.3883, 0.6967], ["Mg", 0.7318, 0.9868, 0.7914], ["O", 0.3366, 0.2101, 0.7475], ["O", 0.4714, 0.8208, 0.52], ["Mg", 0.6508, 0.3301, 0.7579], ["O", 0.1437, 0.1207, 0.4405], ["Mg", 0.8184, 0.0279, 0.9146], ["Mg", 0.4459, 0.8748, 0.5765], ["O", 0.7582, 0.8367, 0.8275], ["Mg", 0.3644, 0.255, 0.9205], ["O", 0.6011, 0.6484, 0.4404], ["N", 0.6272, 0.8136, 0.688], ["Mg", 0.2373, 0.6168, 0.65], ["N", 0.3845, 0.7778, 0.6258], ["O", 0.0904, 0.5953, 0.8879], ["O", 0.2851, 0.2903, 0.4599], ["O", 0.2843, 0.9666, 0.7589], ["B", 0.7385, 0.4989, 0.5313], ["Mg", 0.7871, 0.1483, 0.6889], ["O", 0.2952, 0.9755, 0.5827], ["B", 0.6024, 0.5802, 0.7429], ["Mg", 0.9866, 0.8699, 0.6408], ["Mg", 0.9567, 0.6006, 0.5112], ["B", 0.2056, 0.4873, 0.7181], ["N", 0.6522, 0.6836, 0.7529], ["O", 0.6789, 0.144, 0.5588], ["O", 0.9867, 0.9747, 0.9054]]}, "definitions": "The barrier for holes is the channel's valence edge less the insulator's, and that for electrons is the insulator's conduction edge less the channel's. By our own rule, the glass's valence edge passes over one filled level for every 20 anions, which in oxides usually puts it 0.2 to 0.7 eV under the highest, and with nitrogen can put it further. Its conduction edge passes over up to as many empty levels that are spread over fewer than ten atoms.", "notes_on_the_results": {"why_null": "Most of this design's stacks have no gap, so charge can cross their interfaces and pin the line-up. The mean barriers are left null, as are those of each stack with no gap."}, "run_times": ["r²SCAN and HSE06 on the channel's crystal in our DFT code (8 atoms): 44 s on 16 vCPUs (Intel Xeon).", "melt, quench and vibrations of the glass with PET-MAD, 6 runs (140 atoms): 2,367 to 2,577 s each on 4 vCPUs (AMD EPYC).", "r²SCAN relaxation of the glass in our DFT code, 6 runs (140 atoms): 240 to 1,076 s each on 16 vCPUs (Intel Xeon).", "levels of the glass in our DFT code, once with HSE06 and twice with dielectric-dependent PBE0, 6 runs (140 atoms): 317 to 1,332 s each on 16 vCPUs (AMD EPYC, Intel Xeon).", "melt and quench of the insulator on the channel with PET-MAD, 10 runs (272 atoms): 751 to 1,370 s each on 16 vCPUs (AMD EPYC, Intel Xeon).", "r²SCAN relaxation of the stack in our DFT code, 10 runs (272 atoms): 506 to 1,845 s each on 16 vCPUs (AMD EPYC, Intel Xeon)."]}